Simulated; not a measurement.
{"formula": "IrInH6", "space_group": "C2", "property": "relaxed structure and formation energy", "method": {"name": "r²SCAN+rVV10", "program": "dft", "known_error": "On layered crystals in our tests, it missed measured formation enthalpies by 0.08 eV per atom and volumes by 1.9% on average. Its competing phases and elements may have used any of our builds. Put on one zero, their energies agreed within 0.13 meV per atom in nine of ten, but about one magnetic run in fifty ended in another state."}, "notes": ["The values with spin–orbit coupling rest on a further run, with no atom moved. All the others leave it out.", "The hull is built from a list of measured and predicted phases of these elements, in the same method. Most of those were relaxed by a learned potential and then loosely by DFT, which in a few left the potential's cell as it was.", "In our tests the cohesive energies of 22 transition metals missed by 0.4 eV per atom on average, and a compound carries its elements' errors in proportion.", "The formation energy leaves out zero-point energy, which matters with so much hydrogen.", "A label such as H1 counts that element's sites, in the structure's order.", "Through its 6 H, Ir shares edges with 3 In. Through its 6 H, In shares edges with 3 Ir.", "The formation energy is relative to fcc Ir, fcc In and H₂ molecules.", "Our list of phases has no other structure of this formula, so none was compared.", "The gap in r²SCAN+rVV10 is typically 20 to 30% too narrow, by our tests.", "With spin–orbit coupling a gap in r²SCAN+rVV10 is usually too narrow, so it needn't be nearer the real one than the gap without."], "caution": "Some of these results are doubtful; see the notes after them.", "structure": {"cell": {"a": 4.713, "b": 7.943, "c": 4.848, "beta": 115.84}, "sites": [["Ir", "2a", 0, 0, 0], ["In", "2a", 0, 0.663, 0], ["H", "4c", 0.1627, 0.9666, 0.7652], ["H", "4c", 0.1882, 0.1492, 0.2504], ["H", "4c", 0.2775, 0.884, 0.2628]], "relaxed_in": "r²SCAN+rVV10", "before_relaxation": {"source": "a guess, made by putting other elements into another crystal's structure, and relaxing or resizing it with learned potentials", "space_group": "C2", "cell": {"a": 4.742, "b": 7.995, "c": 5.211, "beta": 111.97}, "sites": [["Ir", "2a", 0, 0, 0], ["In", "2a", 0, 0.6626, 0], ["H", "4c", 0.1712, 0.9776, 0.7782], ["H", "4c", 0.1876, 0.1452, 0.2227], ["H", "4c", 0.249, 0.878, 0.2311]]}}, "values": {"formation_energy_eV_per_atom": -0.091, "energy_above_hull_meV_per_atom": 0, "cohesive_energy_eV_per_atom": 3.12, "band_gap_eV": 2.85, "gap_is_direct": false, "least_direct_gap_eV": 4.03, "density_g_per_cm3": 6.37, "volume_Å3_per_atom": 10.21, "magnetic_order": "none", "formation_energy_with_spin_orbit_eV_per_atom": -0.09, "band_gap_with_spin_orbit_eV": 2.73, "least_direct_gap_with_spin_orbit_eV": 3.69, "dimensions_of_bonding": 2, "is_polar": true, "nearest_neighbours_Å": {"Ir–H": 1.65, "In–H": 2.16}, "neighbours": {"Ir": "6 H at 1.65 Å and 3 In (1 at 2.68 and 2 at 2.69 Å)", "In": "6 H (2 at 2.16, 2 at 2.23 and 2 at 2.28 Å) and 3 Ir (1 at 2.68 and 2 at 2.69 Å) [InH₆ octahedron, angles 75 to 100°]", "H1": "1 Ir at 1.65 Å and 1 In at 2.16 Å", "H2": "1 Ir at 1.65 Å and 1 In at 2.28 Å", "H3": "1 Ir at 1.65 Å and 1 In at 2.23 Å"}, "lowest_mixture_of_other_formulas": [{"formula": "H2", "space_group": "I4/mmm", "share_of_atoms": 0.75, "formation_energy_eV_per_atom": -0.004, "structure_is_from": "the Materials Project"}, {"formula": "Ir3In5", "space_group": "I4/m", "share_of_atoms": 0.2, "formation_energy_eV_per_atom": -0.247, "structure_is_from": "our own calculations"}, {"formula": "Ir", "share_of_atoms": 0.05}], "energy_above_that_mixture_meV_per_atom": -38}, "notes_on_the_results": {"notes": ["DFT reaches this structure both by itself and after a learned potential has taken the relaxation's first steps. No distortion of lower symmetry was looked for, except any that an order of spins or orbitals brings, so the crystal may be unstable against one.", "In a separate calculation of its elastic constants at 0 K, a strain lowered the structure's energy, so it came out mechanically unstable. These values are for it undistorted.", "The strongest bonds, judged by their lengths, form layers, and the shortest contact between those is H–H at 2.34 Å.", "No moments survive from a start with parallel spins.", "The band gap is indirect, from Γ to a point near k = (0.18, 1, −0.54). The least direct gap lies at a point near k = (0.7, 0, −0.36). Here k is in the reciprocal axes of the conventional cell."]}, "run_times": {"relaxation_and_ground_state": ["The learned potential PET-MAD, first guess at the structure, which DFT may not use (8 atoms): 18 s on 4 vCPUs (AMD EPYC).", "r²SCAN+rVV10 single point, 3 runs (8 atoms): from 4 s (84 k-points) to 7 s (100 k-points, spin-polarised) on 4 vCPUs (Intel Xeon), summing to 18 s.", "r²SCAN+rVV10 relaxation, 4 runs (8 atoms): from 5 s (84 k-points, 2 steps) to 12 s (100 k-points, 10 steps) on 4 vCPUs (Intel Xeon), summing to 31 s.", "r²SCAN+rVV10 relaxation (8 atoms, 8×8×8 k-mesh, 4 steps): 11 s on 16 vCPUs (Intel Xeon).", "r²SCAN+rVV10 single point with band energies (8 atoms, 5×5×5 k-mesh, bands at 216 k-points): 8 s on 16 vCPUs (Intel Xeon).", "r²SCAN+rVV10 single point with band energies, 2 runs (8 atoms, 5×5×5 k-mesh): 5 s (bands at 46 k-points) and 5 s (bands at 20 k-points) on 4 vCPUs (Intel Xeon).", "r²SCAN+rVV10+SOC single point with band energies, 2 runs (8 atoms, 84 k-points): 5 s (bands at 12 k-points) and 10 s (with a search for the band edges over many further k-points) on 16 vCPUs (Intel Xeon).", "Together these used 14 vCPU-minutes."]}}